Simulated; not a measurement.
{"formula": "BaMg2Ag4Zn", "space_group": "R-3m", "property": "Bader charges", "method": {"name": "r²SCAN, with Bader's analysis of the density", "program": "our DFT code", "known_error": "In our tests on over 100 crystals, our DFT code's and VASP's mean charges of an element differed by 0.01 e in the median, and by about 0.3 e at most, in perchlorates, where our DFT code's match a calculation with all the electrons."}, "notes": ["Sites are numbered by element in the order of the structure's list, and are given only where an element's atoms differ by 0.05 e or more.", "A Bader charge is not an oxidation state: in a salt it's usually smaller, and in an alloy it also counts how the atoms share the space.", "Our own script averages the atoms' charges, and gives any maximum of the density on a bond between two like atoms of a non-metal or metalloid to those atoms.", "Electrons between the atoms, as in an electride, count as an atom's unless the density has a maximum there."], "values": {"mean_charges_e": {"Ba": 1.22, "Mg": 1.45, "Ag": -1.06, "Zn": 0.11}, "charges_of_unlike_sites_e": {"Ag1": -0.82, "Ag2": -1.3}, "mean_basin_volumes_Å3": {"Ba": 31.3, "Mg": 8.1, "Ag": 29.6, "Zn": 15.3}}, "structure": {"cell": {"a": 4.642, "c": 29.163}, "sites": [["Ba", "3a", 0, 0, 0], ["Mg", "6c", 0, 0, 0.2302], ["Ag", "6c", 0, 0, 0.1329], ["Ag", "6c", 0, 0, 0.4116], ["Zn", "3b", 0, 0, 0.5]], "relaxed_in": "r²SCAN", "starting_structure": "a calculated one from the Alexandria database"}, "ground_state": {"method": "r²SCAN", "program": "our DFT code", "energy_above_hull_meV_per_atom": 105, "magnetic_order": "none"}, "run_times": {"this_property": ["Our DFT code, r²SCAN single point with Bader charges (8 atoms, 578 k-points): 32 s on 4 vCPUs (Intel Xeon)."]}}